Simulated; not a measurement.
{"series": "Permittivity and gap: anatase TiO₂ with 1 Mg for Ti and 2 M for Ti in 16 formula units, in the lowest arrangement found, stress-free", "what_changes": "M", "about": "These values are gathered from the members' own records, and the series may have further members that aren't given here. A pair of members is compared in the methods that have both. The methods disagree on it if two put it in opposite orders, each by more than any stated margin, and it's otherwise too close to tell if one is within that margin. Signs are counted likewise. A percentage is null where the mean size is within the margin. Agreement between methods doesn't show that they're right.", "quantities": [{"quantity": "1000 over the mean static permittivity", "methods_and_checks": ["DFT in VASP at 0 K, in small ordered cells, from structures that the learned potential PET-MAD proposed. Each functional has its own relaxations. A ferroelectric cell's permittivity is that of one frozen domain. So a dopant or strain that makes it more polar can lower it here, and yet raise it at room temperature, by bringing the Curie point nearer. No such permittivity has a check against measurements. Of the checks against measurements that bear on such cells, r²SCAN+rVV10 passed 1 and missed 3, as the members' records say. It missed the check of changes with doping and alloying. A doped cell is one arrangement in one shape of cell, either of which can decide the sign of a change."], "members": [{"member": "Sb", "note": "By formal charges, its ions' shifts give a polarisation in µC/cm² of 1.5 in r²SCAN+rVV10, 1.7 in PBEsol and 1.6 in the LDA.", "r²SCAN+rVV10": 26.7, "PBEsol": 24.1, "LDA": 28.9}, {"member": "Ta", "note": "As the cell repeats, its added Mg and Ta atoms form endless sheets of sites under 4 Å apart.", "r²SCAN+rVV10": 22.4, "PBEsol": 19.9, "LDA": 24.3}], "agreement": {"margin": 0.4, "all methods": {"on_each_member's_sign": {"agree": 2, "disagree": 0}, "on_each_pair's_order": {"agree": 1, "disagree": 0}}, "PBEsol against r²SCAN+rVV10": {"on_each_member's_sign": {"agree": 2, "disagree": 0}, "on_each_pair's_order": {"agree": 1, "disagree": 0}, "mean_difference": -2.55, "mean_absolute_difference_as_percent_of_the_mean_size": 10.4, "mean_absolute_difference_in_changes_between_members_as_percent_of_their_mean_size": 2.3}, "LDA against r²SCAN+rVV10": {"on_each_member's_sign": {"agree": 2, "disagree": 0}, "on_each_pair's_order": {"agree": 1, "disagree": 0}, "mean_difference": 2.05, "mean_absolute_difference_as_percent_of_the_mean_size": 8.4, "mean_absolute_difference_in_changes_between_members_as_percent_of_their_mean_size": 7.0}}}, {"quantity": "the permittivity between fields of ±1 MV/cm along the most polarisable axis", "methods_and_checks": ["DFT in VASP at 0 K, in small ordered cells, from structures that the learned potential PET-MAD proposed. Each functional has its own relaxations. Of the checks against measurements that bear on such cells, r²SCAN+rVV10 passed none and missed 1, as the members' records say. A doped cell is one arrangement in one shape of cell, either of which can decide the sign of a change."], "members": [{"member": "Sb", "r²SCAN+rVV10": 44.3, "PBEsol": 49.3, "LDA": 40.6}, {"member": "Ta", "note": "As the cell repeats, its added Mg and Ta atoms form endless sheets of sites under 4 Å apart.", "r²SCAN+rVV10": 54.7, "PBEsol": 61.7, "LDA": 50.2}], "agreement": {"margin": 1.5, "all methods": {"on_each_member's_sign": {"agree": 2, "disagree": 0}, "on_each_pair's_order": {"agree": 1, "disagree": 0}}, "PBEsol against r²SCAN+rVV10": {"on_each_member's_sign": {"agree": 2, "disagree": 0}, "on_each_pair's_order": {"agree": 1, "disagree": 0}, "mean_difference": 6.0, "mean_absolute_difference_as_percent_of_the_mean_size": 12.1, "mean_absolute_difference_in_changes_between_members_as_percent_of_their_mean_size": 19.2}, "LDA against r²SCAN+rVV10": {"on_each_member's_sign": {"agree": 2, "disagree": 0}, "on_each_pair's_order": {"agree": 1, "disagree": 0}, "mean_difference": -4.1, "mean_absolute_difference_as_percent_of_the_mean_size": 8.3, "mean_absolute_difference_in_changes_between_members_as_percent_of_their_mean_size": 7.7}}}, {"quantity": "the gap, in eV", "methods_and_checks": ["DFT in VASP at 0 K, in small ordered cells, from structures that the learned potential PET-MAD proposed. Each functional has its own relaxations, but for the hybrids and any G₀W₀, which are on the r²SCAN+rVV10 structures. Of the checks against measurements that bear on such cells, HSE06 passed 1 and missed none, as the members' records say. A doped cell is one arrangement in one shape of cell, either of which can decide the sign of a change."], "members": [{"member": "Sb", "r²SCAN+rVV10": 2.75, "PBEsol": 2.36, "LDA": 2.35, "HSE06": 3.94, "dielectric-dependent hybrid": 3.91}, {"member": "Ta", "note": "As the cell repeats, its added Mg and Ta atoms form endless sheets of sites under 4 Å apart.", "r²SCAN+rVV10": 2.59, "PBEsol": 2.19, "LDA": 2.16, "HSE06": 3.74, "dielectric-dependent hybrid": 3.66}], "agreement": {"margin": 0.02, "all methods": {"on_each_member's_sign": {"agree": 2, "disagree": 0}, "on_each_pair's_order": {"agree": 1, "disagree": 0}}, "PBEsol against r²SCAN+rVV10": {"on_each_member's_sign": {"agree": 2, "disagree": 0}, "on_each_pair's_order": {"agree": 1, "disagree": 0}, "mean_difference": -0.395, "mean_absolute_difference_as_percent_of_the_mean_size": 14.8, "mean_absolute_difference_in_changes_between_members_as_percent_of_their_mean_size": 6.2}, "LDA against r²SCAN+rVV10": {"on_each_member's_sign": {"agree": 2, "disagree": 0}, "on_each_pair's_order": {"agree": 1, "disagree": 0}, "mean_difference": -0.415, "mean_absolute_difference_as_percent_of_the_mean_size": 15.5, "mean_absolute_difference_in_changes_between_members_as_percent_of_their_mean_size": 18.7}, "HSE06 against r²SCAN+rVV10": {"on_each_member's_sign": {"agree": 2, "disagree": 0}, "on_each_pair's_order": {"agree": 1, "disagree": 0}, "mean_difference": 1.17, "mean_absolute_difference_as_percent_of_the_mean_size": 43.8, "mean_absolute_difference_in_changes_between_members_as_percent_of_their_mean_size": 25.0}, "dielectric-dependent hybrid against r²SCAN+rVV10": {"on_each_member's_sign": {"agree": 2, "disagree": 0}, "on_each_pair's_order": {"agree": 1, "disagree": 0}, "mean_difference": 1.12, "mean_absolute_difference_as_percent_of_the_mean_size": 41.8, "mean_absolute_difference_in_changes_between_members_as_percent_of_their_mean_size": 56.2}}}]}